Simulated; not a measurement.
{"formula": "Ba2TeSe2", "space_group": "I4/mmm", "property": "relaxed structure and formation energy", "method": {"name": "r²SCAN+rVV10", "program": "dft", "known_error": "On compounds with a large volume per atom in our tests, it missed measured formation enthalpies by 0.06 eV per atom and volumes by 1.7% on average. Its competing phases and elements may have used one too. Put on one zero, their energies agreed within 0.13 meV per atom in nine of ten, but about one magnetic run in fifty ended in another state."}, "notes": ["A learned potential took the relaxation's first steps, and DFT finished it. No distortion of lower symmetry was looked for, except any that an order of spins or orbitals brings, so the crystal may be unstable against one.", "The values with spin–orbit coupling rest on a further run, with no atom moved. All the others leave it out.", "The hull is built from a list of measured and predicted phases of these elements, in the same method. Most of those were relaxed by a learned potential and then loosely by DFT, which in a few left the potential's cell as it was.", "The formation energy is relative to bcc Ba, trigonal Te and trigonal Se.", "Our list of phases has no other structure of this formula, so none was compared.", "The gap in r²SCAN+rVV10 is typically 20 to 30% too narrow, by our tests."], "caution": "Some of these results are doubtful; see the notes after them.", "values": {"formation_energy_eV_per_atom": -1.886, "energy_above_hull_meV_per_atom": 30, "cohesive_energy_eV_per_atom": 4.36, "band_gap_eV": 1.52, "gap_is_direct": false, "least_direct_gap_eV": 1.9, "density_g_per_cm3": 5.46, "volume_Å3_per_atom": 34.07, "magnetic_order": "none", "formation_energy_with_spin_orbit_eV_per_atom": -1.884, "band_gap_with_spin_orbit_eV": 1.43, "least_direct_gap_with_spin_orbit_eV": 1.72, "dimensions_of_bonding": 3, "is_polar": false, "nearest_neighbours_Å": {"Te–Se": 2.84, "Ba–Se": 3.26}, "neighbours": {"Ba": "5 Se (4 at 3.26 and 1 at 3.27 Å) and 4 Te at 3.88 Å", "Te": "2 Se at 2.84 Å (180° apart) and 8 Ba at 3.88 Å", "Se": "1 Te at 2.84 Å and 5 Ba (4 at 3.26 and 1 at 3.27 Å)"}, "lowest_mixture_of_other_formulas": [{"formula": "BaSe", "space_group": "Fm-3m", "share_of_atoms": 0.8, "formation_energy_eV_per_atom": -2.395, "structure_is_from": "the Materials Project"}, {"formula": "Te", "share_of_atoms": 0.2}], "energy_above_that_mixture_meV_per_atom": 30}, "structure": {"cell": {"a": 4.527, "c": 16.624}, "sites": [["Ba", "4e", 0, 0, 0.3676], ["Te", "2a", 0, 0, 0], ["Se", "4e", 0, 0, 0.1709]], "relaxed_in": "r²SCAN+rVV10", "before_relaxation": {"source": "a calculated one from the Alexandria database", "space_group": "I4/mmm", "cell": {"a": 4.593, "c": 16.909}, "sites": [["Ba", "4e", 0, 0, 0.3662], ["Te", "2a", 0, 0, 0], ["Se", "4e", 0, 0, 0.1695]]}}, "notes_on_the_results": {"notes": ["In a separate calculation of its elastic constants at 0 K, a strain lowered the structure's energy, so it came out mechanically unstable. These values are for it undistorted.", "The relaxed crystal is itself among the listed phases, one from Alexandria.", "No moments survive from a start with parallel spins.", "The band gap is indirect, from a point near k = (0.4, 0, 0) to the zone-boundary point k = (0, 0, 1). The least direct gap lies at a point near k = (0, 0, 0.33). Here k is in the reciprocal axes of the conventional cell."]}, "run_times": {"relaxation_and_ground_state": ["The learned potential PET-MAD, first guess at the structure, which DFT may not use (5 atoms): 11 s on 4 vCPUs (AMD EPYC).", "r²SCAN+rVV10 single point, 3 runs (5 atoms): from 6 s (36 k-points) to 8 s (243 k-points) on 4 vCPUs (AMD EPYC), summing to 22 s.", "r²SCAN+rVV10 relaxation (5 atoms, 75 k-points, 5 steps): 9 s on 4 vCPUs (AMD EPYC).", "r²SCAN+rVV10 single point with band energies, 3 runs (5 atoms, 75 k-points): from 5 s (bands at 16 k-points) to 11 s (bands at 56 k-points) on 4 vCPUs (AMD EPYC), summing to 22 s.", "r²SCAN+rVV10+SOC single point with band energies (5 atoms, 36 k-points, bands at 10 k-points): 10 s on 4 vCPUs (AMD EPYC).", "Together these used 4.9 vCPU-minutes."]}}